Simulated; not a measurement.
{"formula": "Nb2C", "space_group": "Pnma", "property": "dilute substitutional solute", "of": {"solute": "Sb"}, "method": {"name": "r²SCAN supercell, relaxed in a fixed cell and corrected for its strain", "program": "dft", "known_error": "In pure non-magnetic metals, plain r²SCAN missed 22 measured heats of solution by 0.13 eV on average and up to 0.5, 32 changes of volume by 0.6 Å³ and up to 3.8, with transition metals' the worst, and 18 bindings with a vacancy by 0.07 eV and up to 0.2, and all three heats at saturation were 0.3 to 0.7 eV too high; no compound was checked."}, "notes": ["One atom of Sb took the place of one of Nb or C in a supercell of 72 atoms that repeats every 10.0 Å, and the atoms were relaxed in the fixed cell. Each of three unlike sites was calculated.", "An element's sites are numbered in the order in which the structure lists them."], "structure": {"cell": {"a": 10.973, "b": 3.093, "c": 4.976}, "sites": [["Nb", "4c", 0.0461, 0.25, 0.246], ["Nb", "4c", 0.2033, 0.25, 0.7348], ["C", "4c", 0.3757, 0.25, 0.4902]], "relaxed_in": "r²SCAN", "starting_structure": "a calculated one from the Materials Project"}, "values": {"replaces": "Nb", "site": ["Nb", "4c", 0.0461, 0.25, 0.246], "heat_of_solution_from_its_element_eV": 2.9, "chemical_potential_of_the_replaced_atom_for_that_heat_from_its_element_eV": -0.29, "heat_of_solution_at_saturation_eV": 3.48, "change_of_volume_Å3_per_solute_atom": 2.1}, "ground_state": {"method": "r²SCAN", "program": "dft", "energy_above_hull_meV_per_atom": 0, "magnetic_order": "none"}, "notes_on_the_results": {"notes": ["Its heat of solution on Nb1 is 2.90 eV, counted from rhombohedral Sb (space group R-3m). That is for the growth of the host that favours the solute most, with a chemical potential, counted from the element at 0 K, of −0.29 eV for Nb, in equilibrium with solid Nb₆C₅ from the Materials Project. The heat would be 3.13 eV on Nb2 and 4.69 eV on C, in the growth that favours each. So those differences needn't be site preferences. The Sb prefers the site of Nb1 to that of C by 2.37 eV where the host is grown poorest in Nb, and the site of Nb1 to that of C by 1.49 eV where it is poorest in C. At saturation the heat on Nb1 is 3.48 eV, with chemical potentials, counted from the elements at 0 K, of −0.58 eV for Sb and −0.29 eV for Nb, in equilibrium with solid Nb₆C₅ from the Materials Project and solid Nb₃Sb from the Materials Project. The higher the heat at saturation, the less dissolves.", "With the Sb on Nb1, relaxing moves the nearest atoms: 3 C by 0.09 Å outwards. The Sb ends 0.42 Å off the site, and as nearest neighbours has 3 C at 2.54 Å and 3 Nb at 2.76 to 2.86 Å. By the cell's stress and the host's bulk modulus, each atom of Sb would swell the crystal by 2.1 Å³, or 15% of a mean atom's volume. This state has no moments, and no run started with one on the solute.", "On Nb2 the Sb would change the volume by +2.2 Å³, and has 3 C at 2.38 to 2.41 Å. On C it would change the volume by +20.5 Å³, and has 6 Nb at 2.50 to 2.66 Å.", "No site between the atoms was calculated. Each cell was relaxed again after the Sb had been pushed 0.3 Å off its place, so that no symmetry could hold it. That gained no more than 0.02 eV. A lower form may still have been missed. Zero-point motion and the entropy of vibrations are left out."]}, "run_times": {"this_property": ["Choice of a supercell: 2 s on 16 vCPUs (Intel Xeon).", "r²SCAN single point, 9 runs: from 10 s (12 atoms, 864 k-points) to 3.0 min (72 atoms, 144 k-points) on 16 vCPUs (AMD EPYC), summing to 13 min.", "r²SCAN relaxation in a fixed cell, 9 runs (72 atoms, 3×3×3 k-mesh): from 54 s (4 steps) to 2.0 min (7 steps) on 16 vCPUs, summing to 12 min.", "Together these used 6.8 vCPU-hours.", "Its runs, timed or not, include those on the perfect crystal, but not any shared ones behind its elements' energies and its competing phases."]}}